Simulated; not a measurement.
{"formula": "W2Rh9Pt", "space_group": "P4/mmm", "property": "Bader charges", "method": {"name": "r²SCAN, with Bader's analysis of the density", "program": "our DFT code", "known_error": "In our tests on over 100 crystals, our DFT code's and VASP's mean charges of an element differed by 0.01 e in the median, and by about 0.3 e at most, in perchlorates, where our DFT code's match a calculation with all the electrons."}, "notes": ["Sites are numbered by element in the order of the structure's list, and are given only where an element's atoms differ by 0.05 e or more.", "A Bader charge is not an oxidation state: in a salt it's usually smaller, and in an alloy it also counts how the atoms share the space.", "Our own script averages the atoms' charges, and gives any maximum of the density on a bond between two like atoms of a non-metal or metalloid to those atoms.", "Electrons between the atoms, as in an electride, count as an atom's unless the density has a maximum there.", "The values leave out spin–orbit coupling."], "values": {"mean_charges_e": {"W": 1.15, "Rh": -0.21, "Pt": -0.39}, "charges_of_unlike_sites_e": {"Rh1": 0.04, "Rh2": -0.35, "Rh3": -0.32, "Rh4": -0.15}, "mean_basin_volumes_Å3": {"W": 12.8, "Rh": 14.1, "Pt": 16.5}}, "structure": {"cell": {"a": 3.84, "c": 11.492}, "sites": [["W", "2g", 0, 0, 0.3286], ["Rh", "1c", 0.5, 0.5, 0], ["Rh", "2e", 0, 0.5, 0.5], ["Rh", "2h", 0.5, 0.5, 0.3359], ["Rh", "4i", 0, 0.5, 0.1738], ["Pt", "1a", 0, 0, 0]], "relaxed_in": "r²SCAN", "starting_structure": "a calculated one from the Alexandria database"}, "ground_state": {"method": "r²SCAN", "program": "our DFT code", "energy_above_hull_meV_per_atom": 17, "magnetic_order": "none"}, "run_times": {"this_property": ["Our DFT code, r²SCAN single point with Bader charges (12 atoms, 486 k-points): 36 s on 4 vCPUs (AMD EPYC)."]}}